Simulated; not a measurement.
{"series": "A molecule breaks one of a surface atom's bonds (the proton's relay: none; the surface: Ge(100)-(2×1), with one OH and one H on each dimer, and every OH on the same side of the row; the site: 2; the bond: to *GeH (a dimer bond); the atom's end groups: (OH); the atom's bonds to the solid: 3)", "what_changes": "the etchant", "about": "These values are gathered from the members' own records, and the series may have further members that aren't given here. A pair of members is compared in the methods that have both. The methods disagree on it if two put it in opposite orders, each by more than any stated margin, and it's otherwise too close to tell if one is within that margin. Signs are counted likewise. A percentage is null where the mean size is within the margin. Agreement between methods doesn't show that they're right.", "quantities": [{"quantity": "the barrier from the lowest earlier minimum on the surface to the saddle, in eV", "methods_and_checks": ["Plane-wave PAW DFT on slabs in VASP 6.6.1, with no zero-point terms. A learned potential proposed the structures, r²SCAN+rVV10 converged them, and any other method is a single point on those. Where 17 saddles from the same search were set against experiments, mostly for small molecules on silicon and metals, r²SCAN+rVV10's energy from the gas was off by 0.38 eV on average (70% of their mean size), and too low in 16. Against seven measured activation energies of eliminations from silanes, halodisilanes and germanes in the gas, r²SCAN+rVV10 with zero-point terms was off by 0.18 eV on average (8%), and missed our mark on the changes between like reactions (0.28 eV off, or about 100% of their mean size). On those molecules ωB97M-V (7%) and CCSD(T) (5%) met our marks. The highest step of one atom's removal didn't predict the measured activation energies of eight whole etches of Si and SiO₂, and missed our mark. Three of those, all by halogens or their atoms, had a stage for which no path to a stable product was found, and the other five were off by 0.8 eV on average (about 80%). These checks, and any counts of repeated searches, are from calculations in our DFT code, another code. The quickest 26 of 28 steps that were searched afresh in both codes had the same sort of outcome, though in one a search found only a part of the path. Their r²SCAN+rVV10 barriers and other energies differed by a mean 0.018 eV (under 2%), and by at most 0.05 eV but for two reaction energies (0.13 and 0.28 eV), whose searches probably found different products. The other 2 weren't compared. RPBE has no dispersion term, so can put a state that dispersion binds, as it does a large adsorbed molecule, far too high. The methods' agreement is therefore also counted without it. A value “on a cluster” is a hybrid's on the slab, corrected to the named method on a cluster that is cut from it, and so isn't independent of that hybrid's."], "members": [{"member": "HBr", "note": "Its own record lists a doubt. In its adsorbed complex a proton is shared or has passed to a base.", "r²SCAN+rVV10": 1.61, "HSE06-D3(BJ)": 1.74, "rev-vdW-DF2": 1.53, "RPBE": 1.42, "ωB97M-V on a cluster": 1.87}, {"member": "HCl", "note": "Its own record lists a doubt. In its adsorbed complex a proton is shared or has passed to a base.", "r²SCAN+rVV10": 1.64, "HSE06-D3(BJ)": 1.76, "rev-vdW-DF2": 1.56, "RPBE": 1.5, "ωB97M-V on a cluster": 1.87}, {"member": "HF", "r²SCAN+rVV10": 1.75, "HSE06-D3(BJ)": 1.83, "rev-vdW-DF2": 1.6, "RPBE": 1.69, "ωB97M-V on a cluster": 1.86}, {"member": "H₂O", "r²SCAN+rVV10": 1.22, "HSE06-D3(BJ)": 1.29, "rev-vdW-DF2": 1.08, "RPBE": 1.34, "ωB97M-V on a cluster": 1.32}], "agreement": {"margin": 0.03, "all methods but RPBE and ωB97M-V on a cluster": {"on_each_member's_sign": {"agree": 4, "disagree": 0}, "on_each_pair's_order": {"agree": 5, "disagree": 0, "too_close_to_tell": 1}}, "all methods": {"on_each_member's_sign": {"agree": 4, "disagree": 0}, "on_each_pair's_order": {"agree": 3, "disagree": 0, "too_close_to_tell": 3}}, "HSE06-D3(BJ) against r²SCAN+rVV10": {"on_each_member's_sign": {"agree": 4, "disagree": 0}, "on_each_pair's_order": {"agree": 5, "disagree": 0, "too_close_to_tell": 1}, "mean_difference": 0.1, "mean_absolute_difference_as_percent_of_the_mean_size": 6.4, "mean_absolute_difference_in_changes_between_members_as_percent_of_their_mean_size": 13.6}, "rev-vdW-DF2 against r²SCAN+rVV10": {"on_each_member's_sign": {"agree": 4, "disagree": 0}, "on_each_pair's_order": {"agree": 5, "disagree": 0, "too_close_to_tell": 1}, "mean_difference": -0.112, "mean_absolute_difference_as_percent_of_the_mean_size": 7.2, "mean_absolute_difference_in_changes_between_members_as_percent_of_their_mean_size": 16.7}, "RPBE against r²SCAN+rVV10": {"on_each_member's_sign": {"agree": 4, "disagree": 0}, "on_each_pair's_order": {"agree": 5, "disagree": 0, "too_close_to_tell": 1}, "mean_difference": -0.0675, "mean_absolute_difference_as_percent_of_the_mean_size": 8.2, "mean_absolute_difference_in_changes_between_members_as_percent_of_their_mean_size": 62.3}, "ωB97M-V on a cluster against r²SCAN+rVV10": {"on_each_member's_sign": {"agree": 4, "disagree": 0}, "on_each_pair's_order": {"agree": 3, "disagree": 0, "too_close_to_tell": 3}, "mean_difference": 0.175, "mean_absolute_difference_as_percent_of_the_mean_size": 11.3, "mean_absolute_difference_in_changes_between_members_as_percent_of_their_mean_size": 37.0}}}, {"quantity": "the largest rise on the whole way from the reactants to the products, any desorption included, in eV", "methods_and_checks": ["Plane-wave PAW DFT on slabs in VASP 6.6.1, with no zero-point terms. A learned potential proposed the structures, r²SCAN+rVV10 converged them, and any other method is a single point on those. Where 17 saddles from the same search were set against experiments, mostly for small molecules on silicon and metals, r²SCAN+rVV10's energy from the gas was off by 0.38 eV on average (70% of their mean size), and too low in 16. Against seven measured activation energies of eliminations from silanes, halodisilanes and germanes in the gas, r²SCAN+rVV10 with zero-point terms was off by 0.18 eV on average (8%), and missed our mark on the changes between like reactions (0.28 eV off, or about 100% of their mean size). On those molecules ωB97M-V (7%) and CCSD(T) (5%) met our marks. The highest step of one atom's removal didn't predict the measured activation energies of eight whole etches of Si and SiO₂, and missed our mark. Three of those, all by halogens or their atoms, had a stage for which no path to a stable product was found, and the other five were off by 0.8 eV on average (about 80%). These checks, and any counts of repeated searches, are from calculations in our DFT code, another code. The quickest 26 of 28 steps that were searched afresh in both codes had the same sort of outcome, though in one a search found only a part of the path. Their r²SCAN+rVV10 barriers and other energies differed by a mean 0.018 eV (under 2%), and by at most 0.05 eV but for two reaction energies (0.13 and 0.28 eV), whose searches probably found different products. The other 2 weren't compared. RPBE has no dispersion term, so can put a state that dispersion binds, as it does a large adsorbed molecule, far too high. The methods' agreement is therefore also counted without it. A value “on a cluster” is a hybrid's on the slab, corrected to the named method on a cluster that is cut from it, and so isn't independent of that hybrid's."], "members": [{"member": "HBr", "note": "Its own record lists a doubt. In its adsorbed complex a proton is shared or has passed to a base.", "r²SCAN+rVV10": 1.61, "HSE06-D3(BJ)": 1.74, "rev-vdW-DF2": 1.53, "RPBE": 1.42, "ωB97M-V on a cluster": 1.87}, {"member": "HCl", "note": "Its own record lists a doubt. In its adsorbed complex a proton is shared or has passed to a base.", "r²SCAN+rVV10": 1.64, "HSE06-D3(BJ)": 1.76, "rev-vdW-DF2": 1.56, "RPBE": 1.5, "ωB97M-V on a cluster": 1.87}, {"member": "HF", "r²SCAN+rVV10": 1.75, "HSE06-D3(BJ)": 1.83, "rev-vdW-DF2": 1.6, "RPBE": 1.69, "ωB97M-V on a cluster": 1.86}, {"member": "H₂O", "r²SCAN+rVV10": 1.22, "HSE06-D3(BJ)": 1.29, "rev-vdW-DF2": 1.08, "RPBE": 1.34, "ωB97M-V on a cluster": 1.32}], "agreement": {"margin": 0.03, "all methods but RPBE and ωB97M-V on a cluster": {"on_each_member's_sign": {"agree": 4, "disagree": 0}, "on_each_pair's_order": {"agree": 5, "disagree": 0, "too_close_to_tell": 1}}, "all methods": {"on_each_member's_sign": {"agree": 4, "disagree": 0}, "on_each_pair's_order": {"agree": 3, "disagree": 0, "too_close_to_tell": 3}}, "HSE06-D3(BJ) against r²SCAN+rVV10": {"on_each_member's_sign": {"agree": 4, "disagree": 0}, "on_each_pair's_order": {"agree": 5, "disagree": 0, "too_close_to_tell": 1}, "mean_difference": 0.1, "mean_absolute_difference_as_percent_of_the_mean_size": 6.4, "mean_absolute_difference_in_changes_between_members_as_percent_of_their_mean_size": 13.6}, "rev-vdW-DF2 against r²SCAN+rVV10": {"on_each_member's_sign": {"agree": 4, "disagree": 0}, "on_each_pair's_order": {"agree": 5, "disagree": 0, "too_close_to_tell": 1}, "mean_difference": -0.112, "mean_absolute_difference_as_percent_of_the_mean_size": 7.2, "mean_absolute_difference_in_changes_between_members_as_percent_of_their_mean_size": 16.7}, "RPBE against r²SCAN+rVV10": {"on_each_member's_sign": {"agree": 4, "disagree": 0}, "on_each_pair's_order": {"agree": 5, "disagree": 0, "too_close_to_tell": 1}, "mean_difference": -0.0675, "mean_absolute_difference_as_percent_of_the_mean_size": 8.2, "mean_absolute_difference_in_changes_between_members_as_percent_of_their_mean_size": 62.3}, "ωB97M-V on a cluster against r²SCAN+rVV10": {"on_each_member's_sign": {"agree": 4, "disagree": 0}, "on_each_pair's_order": {"agree": 3, "disagree": 0, "too_close_to_tell": 3}, "mean_difference": 0.175, "mean_absolute_difference_as_percent_of_the_mean_size": 11.3, "mean_absolute_difference_in_changes_between_members_as_percent_of_their_mean_size": 37.0}}}, {"quantity": "the saddle's energy from the gas, in eV", "methods_and_checks": ["Plane-wave PAW DFT on slabs in VASP 6.6.1, with no zero-point terms. A learned potential proposed the structures, r²SCAN+rVV10 converged them, and any other method is a single point on those. Where 17 saddles from the same search were set against experiments, mostly for small molecules on silicon and metals, r²SCAN+rVV10's energy from the gas was off by 0.38 eV on average (70% of their mean size), and too low in 16. Against seven measured activation energies of eliminations from silanes, halodisilanes and germanes in the gas, r²SCAN+rVV10 with zero-point terms was off by 0.18 eV on average (8%), and missed our mark on the changes between like reactions (0.28 eV off, or about 100% of their mean size). On those molecules ωB97M-V (7%) and CCSD(T) (5%) met our marks. The highest step of one atom's removal didn't predict the measured activation energies of eight whole etches of Si and SiO₂, and missed our mark. Three of those, all by halogens or their atoms, had a stage for which no path to a stable product was found, and the other five were off by 0.8 eV on average (about 80%). These checks, and any counts of repeated searches, are from calculations in our DFT code, another code. The quickest 26 of 28 steps that were searched afresh in both codes had the same sort of outcome, though in one a search found only a part of the path. Their r²SCAN+rVV10 barriers and other energies differed by a mean 0.018 eV (under 2%), and by at most 0.05 eV but for two reaction energies (0.13 and 0.28 eV), whose searches probably found different products. The other 2 weren't compared. RPBE has no dispersion term, so can put a state that dispersion binds, as it does a large adsorbed molecule, far too high. The methods' agreement is therefore also counted without it. A value “on a cluster” is a hybrid's on the slab, corrected to the named method on a cluster that is cut from it, and so isn't independent of that hybrid's."], "members": [{"member": "HBr", "note": "Its own record lists a doubt. In its adsorbed complex a proton is shared or has passed to a base.", "r²SCAN+rVV10": 0.63, "HSE06-D3(BJ)": 0.75, "rev-vdW-DF2": 0.52, "RPBE": 1.17, "ωB97M-V on a cluster": 0.97}, {"member": "HCl", "note": "Its own record lists a doubt. In its adsorbed complex a proton is shared or has passed to a base.", "r²SCAN+rVV10": 0.84, "HSE06-D3(BJ)": 1.02, "rev-vdW-DF2": 0.74, "RPBE": 1.36, "ωB97M-V on a cluster": 1.19}, {"member": "HF", "r²SCAN+rVV10": 0.93, "HSE06-D3(BJ)": 1.09, "rev-vdW-DF2": 0.81, "RPBE": 1.2, "ωB97M-V on a cluster": 1.14}, {"member": "H₂O", "r²SCAN+rVV10": 0.52, "HSE06-D3(BJ)": 0.67, "rev-vdW-DF2": 0.41, "RPBE": 1.04, "ωB97M-V on a cluster": 0.7}], "agreement": {"margin": 0.03, "all methods but RPBE and ωB97M-V on a cluster": {"on_each_member's_sign": {"agree": 4, "disagree": 0}, "on_each_pair's_order": {"agree": 6, "disagree": 0}}, "all methods": {"on_each_member's_sign": {"agree": 4, "disagree": 0}, "on_each_pair's_order": {"agree": 4, "disagree": 1, "too_close_to_tell": 1}}, "HSE06-D3(BJ) against r²SCAN+rVV10": {"on_each_member's_sign": {"agree": 4, "disagree": 0}, "on_each_pair's_order": {"agree": 6, "disagree": 0}, "mean_difference": 0.153, "mean_absolute_difference_as_percent_of_the_mean_size": 20.9, "mean_absolute_difference_in_changes_between_members_as_percent_of_their_mean_size": 13.2}, "rev-vdW-DF2 against r²SCAN+rVV10": {"on_each_member's_sign": {"agree": 4, "disagree": 0}, "on_each_pair's_order": {"agree": 6, "disagree": 0}, "mean_difference": -0.11, "mean_absolute_difference_as_percent_of_the_mean_size": 15.1, "mean_absolute_difference_in_changes_between_members_as_percent_of_their_mean_size": 4.2}, "RPBE against r²SCAN+rVV10": {"on_each_member's_sign": {"agree": 4, "disagree": 0}, "on_each_pair's_order": {"agree": 4, "disagree": 1, "too_close_to_tell": 1}, "mean_difference": 0.463, "mean_absolute_difference_as_percent_of_the_mean_size": 63.4, "mean_absolute_difference_in_changes_between_members_as_percent_of_their_mean_size": 56.3}, "ωB97M-V on a cluster against r²SCAN+rVV10": {"on_each_member's_sign": {"agree": 4, "disagree": 0}, "on_each_pair's_order": {"agree": 5, "disagree": 1}, "mean_difference": 0.27, "mean_absolute_difference_as_percent_of_the_mean_size": 37.0, "mean_absolute_difference_in_changes_between_members_as_percent_of_their_mean_size": 44.4}}}, {"quantity": "the adsorption energy, in eV", "methods_and_checks": ["Plane-wave PAW DFT on slabs in VASP 6.6.1, with no zero-point terms. A learned potential proposed the structures, r²SCAN+rVV10 converged them, and any other method is a single point on those. Where 17 saddles from the same search were set against experiments, mostly for small molecules on silicon and metals, r²SCAN+rVV10's energy from the gas was off by 0.38 eV on average (70% of their mean size), and too low in 16. Against seven measured activation energies of eliminations from silanes, halodisilanes and germanes in the gas, r²SCAN+rVV10 with zero-point terms was off by 0.18 eV on average (8%), and missed our mark on the changes between like reactions (0.28 eV off, or about 100% of their mean size). On those molecules ωB97M-V (7%) and CCSD(T) (5%) met our marks. The highest step of one atom's removal didn't predict the measured activation energies of eight whole etches of Si and SiO₂, and missed our mark. Three of those, all by halogens or their atoms, had a stage for which no path to a stable product was found, and the other five were off by 0.8 eV on average (about 80%). These checks, and any counts of repeated searches, are from calculations in our DFT code, another code. The quickest 26 of 28 steps that were searched afresh in both codes had the same sort of outcome, though in one a search found only a part of the path. Their r²SCAN+rVV10 barriers and other energies differed by a mean 0.018 eV (under 2%), and by at most 0.05 eV but for two reaction energies (0.13 and 0.28 eV), whose searches probably found different products. The other 2 weren't compared. RPBE has no dispersion term, so can put a state that dispersion binds, as it does a large adsorbed molecule, far too high. The methods' agreement is therefore also counted without it. A value “on a cluster” is a hybrid's on the slab, corrected to the named method on a cluster that is cut from it, and so isn't independent of that hybrid's."], "members": [{"member": "HBr", "note": "Its own record lists a doubt. In its adsorbed complex a proton is shared or has passed to a base.", "r²SCAN+rVV10": -0.97, "HSE06-D3(BJ)": -0.99, "rev-vdW-DF2": -1.01, "RPBE": -0.25, "ωB97M-V on a cluster": -0.9}, {"member": "HCl", "note": "Its own record lists a doubt. In its adsorbed complex a proton is shared or has passed to a base.", "r²SCAN+rVV10": -0.79, "HSE06-D3(BJ)": -0.75, "rev-vdW-DF2": -0.81, "RPBE": -0.14, "ωB97M-V on a cluster": -0.68}, {"member": "HF", "r²SCAN+rVV10": -0.82, "HSE06-D3(BJ)": -0.74, "rev-vdW-DF2": -0.79, "RPBE": -0.49, "ωB97M-V on a cluster": -0.72}, {"member": "H₂O", "r²SCAN+rVV10": -0.7, "HSE06-D3(BJ)": -0.62, "rev-vdW-DF2": -0.67, "RPBE": -0.3, "ωB97M-V on a cluster": -0.62}], "agreement": {"margin": 0.03, "all methods but RPBE and ωB97M-V on a cluster": {"on_each_member's_sign": {"agree": 4, "disagree": 0}, "on_each_pair's_order": {"agree": 5, "disagree": 0, "too_close_to_tell": 1}}, "all methods": {"on_each_member's_sign": {"agree": 4, "disagree": 0}, "on_each_pair's_order": {"agree": 2, "disagree": 3, "too_close_to_tell": 1}}, "HSE06-D3(BJ) against r²SCAN+rVV10": {"on_each_member's_sign": {"agree": 4, "disagree": 0}, "on_each_pair's_order": {"agree": 5, "disagree": 0, "too_close_to_tell": 1}, "mean_difference": 0.045, "mean_absolute_difference_as_percent_of_the_mean_size": 6.7, "mean_absolute_difference_in_changes_between_members_as_percent_of_their_mean_size": 40.5}, "rev-vdW-DF2 against r²SCAN+rVV10": {"on_each_member's_sign": {"agree": 4, "disagree": 0}, "on_each_pair's_order": {"agree": 5, "disagree": 0, "too_close_to_tell": 1}, "mean_difference": 0.0, "mean_absolute_difference_as_percent_of_the_mean_size": 3.7, "mean_absolute_difference_in_changes_between_members_as_percent_of_their_mean_size": 31.0}, "RPBE against r²SCAN+rVV10": {"on_each_member's_sign": {"agree": 4, "disagree": 0}, "on_each_pair's_order": {"agree": 2, "disagree": 3, "too_close_to_tell": 1}, "mean_difference": 0.525, "mean_absolute_difference_as_percent_of_the_mean_size": 64.0, "mean_absolute_difference_in_changes_between_members_as_percent_of_their_mean_size": 169.0}, "ωB97M-V on a cluster against r²SCAN+rVV10": {"on_each_member's_sign": {"agree": 4, "disagree": 0}, "on_each_pair's_order": {"agree": 5, "disagree": 0, "too_close_to_tell": 1}, "mean_difference": 0.09, "mean_absolute_difference_as_percent_of_the_mean_size": 11.0, "mean_absolute_difference_in_changes_between_members_as_percent_of_their_mean_size": 16.7}}}, {"quantity": "the reaction energy, in eV", "methods_and_checks": ["Plane-wave PAW DFT on slabs in VASP 6.6.1, with no zero-point terms. A learned potential proposed the structures, r²SCAN+rVV10 converged them, and any other method is a single point on those. Where 17 saddles from the same search were set against experiments, mostly for small molecules on silicon and metals, r²SCAN+rVV10's energy from the gas was off by 0.38 eV on average (70% of their mean size), and too low in 16. Against seven measured activation energies of eliminations from silanes, halodisilanes and germanes in the gas, r²SCAN+rVV10 with zero-point terms was off by 0.18 eV on average (8%), and missed our mark on the changes between like reactions (0.28 eV off, or about 100% of their mean size). On those molecules ωB97M-V (7%) and CCSD(T) (5%) met our marks. The highest step of one atom's removal didn't predict the measured activation energies of eight whole etches of Si and SiO₂, and missed our mark. Three of those, all by halogens or their atoms, had a stage for which no path to a stable product was found, and the other five were off by 0.8 eV on average (about 80%). These checks, and any counts of repeated searches, are from calculations in our DFT code, another code. The quickest 26 of 28 steps that were searched afresh in both codes had the same sort of outcome, though in one a search found only a part of the path. Their r²SCAN+rVV10 barriers and other energies differed by a mean 0.018 eV (under 2%), and by at most 0.05 eV but for two reaction energies (0.13 and 0.28 eV), whose searches probably found different products. The other 2 weren't compared. RPBE has no dispersion term, so can put a state that dispersion binds, as it does a large adsorbed molecule, far too high. The methods' agreement is therefore also counted without it. A value “on a cluster” is a hybrid's on the slab, corrected to the named method on a cluster that is cut from it, and so isn't independent of that hybrid's."], "members": [{"member": "HBr", "note": "Its own record lists a doubt. In its adsorbed complex a proton is shared or has passed to a base.", "r²SCAN+rVV10": -0.87, "HSE06-D3(BJ)": -0.86, "rev-vdW-DF2": -0.81, "RPBE": -0.18, "ωB97M-V on a cluster": -0.87}, {"member": "HCl", "note": "Its own record lists a doubt. In its adsorbed complex a proton is shared or has passed to a base.", "r²SCAN+rVV10": -0.73, "HSE06-D3(BJ)": -0.67, "rev-vdW-DF2": -0.66, "RPBE": -0.07, "ωB97M-V on a cluster": -0.72}, {"member": "HF", "note": "It's to the lowest product found. The path's own is -0.59 eV in r²SCAN+rVV10. ", "r²SCAN+rVV10": -0.65, "HSE06-D3(BJ)": -0.47, "rev-vdW-DF2": -0.52, "RPBE": -0.11}, {"member": "H₂O", "r²SCAN+rVV10": -0.23, "HSE06-D3(BJ)": -0.08, "rev-vdW-DF2": -0.14, "RPBE": 0.41, "ωB97M-V on a cluster": -0.2}], "agreement": {"margin": 0.03, "all methods but RPBE and ωB97M-V on a cluster": {"on_each_member's_sign": {"agree": 4, "disagree": 0}, "on_each_pair's_order": {"agree": 6, "disagree": 0}}, "all methods": {"on_each_member's_sign": {"agree": 3, "disagree": 1}, "on_each_pair's_order": {"agree": 5, "disagree": 1}}, "HSE06-D3(BJ) against r²SCAN+rVV10": {"on_each_member's_sign": {"agree": 4, "disagree": 0}, "on_each_pair's_order": {"agree": 6, "disagree": 0}, "mean_difference": 0.1, "mean_absolute_difference_as_percent_of_the_mean_size": 16.1, "mean_absolute_difference_in_changes_between_members_as_percent_of_their_mean_size": 30.0}, "rev-vdW-DF2 against r²SCAN+rVV10": {"on_each_member's_sign": {"agree": 4, "disagree": 0}, "on_each_pair's_order": {"agree": 6, "disagree": 0}, "mean_difference": 0.0875, "mean_absolute_difference_as_percent_of_the_mean_size": 14.1, "mean_absolute_difference_in_changes_between_members_as_percent_of_their_mean_size": 11.5}, "RPBE against r²SCAN+rVV10": {"on_each_member's_sign": {"agree": 3, "disagree": 1}, "on_each_pair's_order": {"agree": 5, "disagree": 1}, "mean_difference": 0.632, "mean_absolute_difference_as_percent_of_the_mean_size": 102.0, "mean_absolute_difference_in_changes_between_members_as_percent_of_their_mean_size": 23.5}, "ωB97M-V on a cluster against r²SCAN+rVV10": {"on_each_member's_sign": {"agree": 3, "disagree": 0}, "on_each_pair's_order": {"agree": 3, "disagree": 0}, "mean_difference": 0.0133, "mean_absolute_difference_as_percent_of_the_mean_size": 2.2, "mean_absolute_difference_in_changes_between_members_as_percent_of_their_mean_size": 4.7}}}]}